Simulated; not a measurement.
{"formula": "PtSnSe", "space_group": "Pca2_1", "property": "band gap under pressure", "method": {"name": "r²SCAN, from cells of slightly less and more volume with the shape and atoms relaxed, at 0 K", "program": "dft", "known_error": "In our tests of r²SCAN on nine mostly stiff crystals without moments, the gap's dE/d ln V was on average 1.0 eV from the measured one and its dE/dP 7 meV per GPa, though a soft crystal's error per GPa can be many times that."}, "notes": ["The slopes leave out spin–orbit coupling, which can change them."], "caution": "Some of these results are doubtful; see the notes after them.", "values": {"gap_slope_with_pressure_meV_per_GPa": 23.5, "gap_slope_with_log_volume_eV": -2.74, "least_direct_gap_slope_with_log_volume_eV": -0.37, "hydrostatic_bulk_modulus_GPa": 117}, "structure": {"cell": {"a": 6.319, "b": 6.335, "c": 6.297}, "sites": [["Pt", "4a", 0.0009, 0.2457, 0], ["Sn", "4a", 0.1207, 0.6276, 0.1201], ["Se", "4a", 0.1223, 0.1286, 0.3783]], "relaxed_in": "r²SCAN", "starting_structure": "a calculated one from the Materials Cloud three-dimensional crystals database, as copied in the data set Massive Atomic Diversity"}, "ground_state": {"method": "r²SCAN", "program": "dft", "energy_above_hull_meV_per_atom": 0, "band_gap_eV": 0.44, "band_gap_with_spin_orbit_eV": 0.45, "magnetic_order": "none"}, "notes_on_the_results": {"notes": ["With 2% less and more volume (steps of 0.02 in ln V), and the shape and atoms relaxed, the pressure changes by +2.46 and −2.21 GPa, which is a bulk modulus of 117 GPa. Each 1% of volume changes a by 0.33%, b by 0.33% and c by 0.34%.", "The r²SCAN gap changes by +56 meV when squeezed and by −53 meV when stretched, so dE/d ln V is −2.74 eV and dE/dP is 23.5 meV per GPa.", "The least direct gap changes by +8 meV when squeezed and by −7 meV when stretched, so its dE/d ln V is −0.37 eV and its dE/dP is 3.2 meV per GPa.", "A slope of under 1 eV in the volume is within the method's error, so even its sign is unsure.", "The remaining notes are on the crystal's structure and ground state.", "In r²SCAN, a gap as narrow as this crystal's is often half the real one, or less."]}, "run_times": {"this_property": ["r²SCAN relaxation in a fixed cell, 6 runs (12 atoms, 150 k-points): from 13 s (1 step) to 23 s (4 steps) on 16 vCPUs, summing to 2.0 min.", "r²SCAN single point with band energies, 3 runs (12 atoms, 96 k-points, bands at 46 k-points): 33 to 35 s each on 4 vCPUs (AMD EPYC), summing to 1.7 min.", "Together these used 39 vCPU-minutes."]}}